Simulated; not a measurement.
{"formula": "Ca3In2N4", "space_group": "C2/c", "property": "elastic stiffness", "method": {"name": "r²SCAN, from the stresses under small strains with the atoms relaxed, at 0 K", "program": "dft", "known_error": "In our tests of r²SCAN on semiconductors and insulators without moments, the bulk modulus was typically 6% from the measured one (167 crystals), and the shear modulus 4%, mostly too high (57)."}, "notes": ["The remaining notes are on the crystal's structure and ground state.", "The gap in r²SCAN is typically 20 to 30% too narrow, by our tests."], "caution": "Some of these results are doubtful; see the notes after them.", "values": {"bulk_modulus_GPa": null, "shear_modulus_GPa": null, "young_modulus_GPa": null, "poisson_ratio": null, "elastically_stable": null, "elastic_constants_GPa": null, "density_g_per_cm3": 4.78}, "structure": {"cell": {"a": 10.938, "b": 8.686, "c": 5.939, "beta": 90.38}, "sites": [["Ca", "4e", 0, 0.1117, 0.25], ["Ca", "8f", 0.111, 0.3677, 0.9501], ["In", "8f", 0.2005, 0.1203, 0.6151], ["N", "8f", 0.1083, 0.3362, 0.4903], ["N", "8f", 0.1496, 0.0946, 0.9608]], "relaxed_in": "r²SCAN", "starting_structure": "a calculated one from the Alexandria database"}, "ground_state": {"method": "r²SCAN", "program": "dft", "energy_above_hull_meV_per_atom": 91, "magnetic_order": "none"}, "notes_on_the_results": {"notes": ["A strain of about 1% moves atoms by up to 0.34 Å, too far for the stresses to be taken as linear in it, so there are no reliable elastic constants. The crystal is very soft along that motion, or unstable. Atoms of the site Ca2, counting that element's sites in the structure's order, move furthest, one of them roughly along c, under the strain ε₅ = +1.5%, ε₆ = −1.5% (x along a and y in the plane of a and b).", "A linear fit to the stresses all the same gives, in GPa, C₁₁ = 157, C₁₂ = 81.8, C₁₃ = 75.1, C₂₂ = 176, C₂₃ = 95.0, C₃₃ = 141, C₄₄ = 44.6, C₅₅ = 72.4, C₆₆ = −21.6, C₁₅ = −5.3, C₂₅ = −28.4, C₃₅ = −7.0, C₄₆ = −77.0 (atoms relaxed under strains of about 1%, x along a and y in the plane of a and b). By those the crystal would be mechanically unstable, but such a fit can't show that it is. These numbers may be far off, and don't count as results."]}, "run_times": {"this_property": ["r²SCAN relaxation in a fixed cell for the elastic constants, 8 runs (18 atoms, 72 k-points): from 16 s (4 steps) to 40 s (7 steps) on 16 vCPUs (Intel Xeon), summing to 3.7 min."]}}